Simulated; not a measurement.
{"step": "Ti(C6H6)2* → Ti(cyclo[CCHCHCHCHCH])(C6H6)* + H*", "covered_by": "I*, 10 in the cell, or 5.5 a nm²", "abbreviations": {"C6H6": "benzene, C6H6"}, "face": "C54-TiSi₂(111)", "about": "Part of a network of reactions for the thermal atomic layer deposition of TiSi2 on itself. The slab was cut from the crystal at rev-vdW-DF2's lattice (a = 4.805, b = 8.267, c = 8.541 Å), and is 6.9 Å thick, with its lowest 42% of atoms held and Si outermost. In rev-vdW-DF2 it had the lowest surface energy of 26 endings of 9 low-index faces that aren't polar, each in its smallest cell, at chemical potentials midway between those of the film's equilibria with its two neighbouring solids. In rev-vdW-DF2's tests of this slab with Cl, CO and an adatom, a finer k-mesh than the energies' moved an energy of adsorption by up to 0.01 eV (1.1%), a wider cell (where the site was the same) by 0.006 eV (0.5%), and more held layers by 0.04 eV (3.5%), where the percentages are of those energies' mean size. The film is taken to be this form of the crystal, though it may grow in another, or be amorphous.", "method": "Plane-wave PAW DFT in our DFT code. rev-vdW-DF2 made the structures and vibrations, from starts that learned potentials proposed, and r²SCAN+rVV10, optB88-vdW and RPBE are single points on those structures. optB88-vdW is close kin to rev-vdW-DF2, so their agreement shows little. RPBE has no dispersion, so it binds large fragments too weakly, to the slab and to each other. A star marks what is adsorbed. Energies are electronic, with no zero-point energy unless they say so. PET-MAD ran with D3 dispersion. The slab is Ti32Si64, with its lowest 40 atoms held, in a cell of 1.82 nm² by 27.5 Å, with a dipole correction. Its k-mesh is 2×2 shifted for structures and 2×2 shifted for energies, which are extrapolated from a Gaussian smearing of 0.2 eV. Each energy had a search for lower electronic states. rev-vdW-DF2's also tested for a magnet, and the other methods have spin only where it found one. In a bond or a structure the slab's atoms are marked (s) and the layer's (l), and z is from the slab's highest atom under the layer alone. Atoms count as bonded within 1.22 times the sum of their covalent radii plus 0.1 Å, and hollows of different stacking aren't told apart. Wavenumbers are with the slab held still, so by the reduced mass the stretch of a bond to one of its atoms is too low, by up to about half where that atom is much the lighter. The layer is held still too, so the stretch of a heavy atom's bond to one of its light atoms can be several times too low. The layer's copies are spectators, and whatever the equation names is added to them. Every structure has that same count, which stay whole on the slab but are arranged anew, and its energy is taken against the layer alone, as its own search arranged it, which needn't be the lowest way. What is added can squeeze the spectators into the rest of a small cell, which can cost more than on a wide face at this coverage. Only a metal atom that is added, bare or in a complex, may bond to spectators, and not if one of its ligands is their like. Any other bond to one counts as another species, and so as another step. Whether such a layer would form, or last at a process's temperature, isn't tested here. Each reactant and product is at its lowest found, in a cell of its own with the whole layer. But Ti(C6H6)2* was sought by landing the free molecule, so a lower form may lie behind a barrier. A path may pass through such a form, and the values still count from the given one.", "the_layer_alone_in_rev-vdW-DF2": {"copies_by_their_bonds": {"I to 1 Si and 1 Ti": 8, "I to 1 Si": 2}, "it_rebuilds_the_face": "It moves atoms of the slab by up to about 0.8 Å."}, "search": "The learned potential PET-MAD began 18 scans and 40 guesses with the bonds half made, tried tops in 96 further arrangements of the spectators, and refined the lowest. DFT tried 3 of its lowest paths, and a lower one may exist. Moves between sites, of the spectators too, are taken to be faster than the step.", "known_errors": ["Against 15 barriers of small molecules on Ru, Rh, Ir and NiAl, derived from measurements (three are those of functionals that match molecular beams, one of them RPBE), the mean absolute error was 0.41 eV (46% of the mean size) in rev-vdW-DF2, 0.50 (55%) in r²SCAN+rVV10, 0.35 (39%) in optB88-vdW and 0.16 (18%) in RPBE. On average rev-vdW-DF2 put the 7 from the gas 0.56 eV (77%) too low, the 5 splittings on the surface 0.29 eV (31%) too low and the 3 recombinations 0.28 eV (22%) too high. In rev-vdW-DF2, 29 differences between them of over 0.2 eV (0.87 on average) were 58% off, and 86% had the right sign. So rev-vdW-DF2 missed our pass mark (0.2 eV and 25%, with differences under 50% off and 85% right in sign). RPBE met it. Trends between faces are barely tested. No measured case had a halogen, a precursor or a large ligand, or was on Mo or a silicide.", "In all 26 whole reactions that were checked against tabulated enthalpies (of metal halides, carbonyls and RuO₄), all four methods put the way from the gaseous precursor to the film too far uphill, by a mean 1.6 to 1.9 eV a molecule (47% to 57% of the mean size). Their spread doesn't show this error, and how it's shared among the steps is unknown.", "That check is of clean faces. Among spectators only two values were checked, water's binding among O on Ru and CO's barrier to burning among O on Rh (with 0.44 of a layer, against the measured 0.5), and the mean absolute error was 0.18 eV (20% of the mean size) in rev-vdW-DF2, 0.33 (37%) in r²SCAN+rVV10, 0.18 (21%) in optB88-vdW and 0.27 (30%) in RPBE. These are too few for a pass.", "A lower arrangement may exist. A fragment that is no step's reactant has seldom had such a start.", "Of 161 random states and tops on covered faces, a search twice as long from another seed found one lower by over 0.1 eV for 29 (18%), by 1.12 eV at most, and only a higher one for 25. It found one for 1 of the 2 that had none.", "In 14 random cases with no spin in the narrower cells, VASP's r²SCAN+rVV10 gave the saddles' heights over their two ends within 0.008 eV of this program's on average (1.0% of their mean size), and 0.04 eV at worst."], "outcome": "The top is a saddle that was converged on DFT's forces, with a negative curvature along its mode. DFT relaxations from its two sides gave the structures before and after it. Those could stop at 0.05 eV/Å, so either may be a shelf and no true minimum.", "top_above_the_reactants_eV": {"covered": {"rev-vdW-DF2": 0.88, "r²SCAN+rVV10": 0.98, "optB88-vdW": 0.93, "RPBE": 1.73, "range": "0.85 eV, 75% of their mean size (0.10 eV without RPBE)"}, "clean": {"rev-vdW-DF2": 0.58, "r²SCAN+rVV10": 0.61, "optB88-vdW": 0.7, "RPBE": 0.75}}, "top_above_the_free_molecule_eV": {"covered": {"rev-vdW-DF2": -0.3, "r²SCAN+rVV10": -0.53, "optB88-vdW": -0.5, "RPBE": 1.94, "range": "2.47 eV, 302% of their mean size (0.23 eV without RPBE)", "signs": "differ, but only by RPBE's"}, "clean": {"rev-vdW-DF2": -0.48, "r²SCAN+rVV10": -0.55, "optB88-vdW": -0.46, "RPBE": 0.99}}, "rise_of_the_top_from_the_clean_face_eV": {"rev-vdW-DF2": 0.18, "r²SCAN+rVV10": 0.03, "optB88-vdW": -0.04, "RPBE": 0.95, "range": "0.99 eV, 330% of their mean size (0.22 eV without RPBE)", "signs": "differ"}, "rates": {"about": "By transition-state theory, at kT/h over the highest in free energy of the top and the two sides, with no tunnelling, diffusion or count of equivalent paths. Where two fragments meet, a constant is per site, and is to be multiplied by both coverages. The adsorbate's atoms vibrate harmonically on a rigid slab, with imaginary modes and those under 50 cm⁻¹ raised to that, which understates the entropy of what is loosely bound. They leave out the layer's own vibrations and the entropy of its arrangements. The products apart have no energy here, so no rise to them is counted.", "°C": [200, 300, 400], "forward": {"rev-vdW-DF2_zero_point_change_to_the_top_eV": -0.17, "rev-vdW-DF2_prefactor_over_the_top_at_300_°C_per_s": "8.8e+11", "log10_rate_constant_per_s": {"rev-vdW-DF2": [4.4, 5.7, 6.7], "r²SCAN+rVV10": [3.3, 4.9, 5.9], "optB88-vdW": [3.8, 5.3, 6.3], "RPBE": [-4.7, -1.8, 0.3], "range": [9.1, 7.5, 6.4], "range_without_RPBE": [1.1, 0.8, 0.8]}}, "from_the_gas": {"about": "Of an ideal gas that is trapped at every collision, and then either leaves or takes this step, on 15 sites a nm². It assumes a free way to where the path begins, which may be a ready hole in the layer, so the real chance may be orders of magnitude lower.", "collisions_per_site_and_s_at_10_Pa": [5700.0, 5100.0, 4700.0], "log10_chance_per_collision_if_the_way_in_is_free": {"rev-vdW-DF2": [-2.5, -3.0, -3.4], "r²SCAN+rVV10": [-0.4, -1.1, -1.7], "optB88-vdW": [-0.6, -1.3, -1.9], "RPBE": [-26.5, -22.8, -20.2], "range": [26.1, 21.7, 18.5], "range_without_RPBE": [2.1, 1.9, 1.7]}}}, "in_rev-vdW-DF2": {"apart": {"Ti(C6H6)2*": "it lies clear of the slab; Ti to a spectator's I (×2)"}, "along_the_path": {"before": {"eV_against_the_top_on_the_structures_mesh": -0.22, "parting_C20–H21_Å": 1.16, "bonded": "C to 1 Si; H to 1 Ti; Ti to a spectator's I"}, "top": {"eV_against_the_top_on_the_structures_mesh": 0.0, "parting_C20–H21_Å": 1.55, "bonded": "C to 1 Si; Ti to a spectator's I"}, "after": {"eV_against_the_top_on_the_structures_mesh": -0.37, "parting_C20–H21_Å": 2.48, "bonded": "C to 1 Si; H to 1 Ti; Ti to a spectator's I"}}, "at_the_top": {"bonds_to_the_slab_Å": {"C20–Si(s)": [1.96]}, "own_bonds_Å": {"Ti1–C2": 2.4, "Ti1–C4": 2.32, "C2–C4": 1.41, "Ti1–C6": 2.39, "C4–C6": 1.43, "Ti1–C8": 2.46, "C6–C8": 1.4, "Ti1–C10": 2.4, "C8–C10": 1.41, "Ti1–C12": 2.38, "C2–C12": 1.4, "C10–C12": 1.42, "Ti1–C14": 2.36, "Ti1–C16": 2.38, "C14–C16": 1.41, "Ti1–C18": 2.37, "C16–C18": 1.41, "Ti1–C20": 2.31, "C18–C20": 1.44, "Ti1–H21": 1.85, "Ti1–C22": 2.27, "C20–C22": 1.45, "Ti1–C24": 2.34, "C14–C24": 1.41, "C22–C24": 1.41}, "bader_charge_e": 0.07, "bader_charges_e": {"Ti1": 1.44, "C2": -0.08, "C4": -0.13, "C6": -0.11, "C8": -0.07, "C10": -0.13, "C12": -0.11, "C14": -0.12, "C16": -0.1, "C18": -0.12, "C20": -0.62, "C22": -0.15, "C24": -0.1}, "work_function_eV": {"the_layer_alone": 5.04, "with_it": 4.12}, "wavenumbers_cm-1": "685i 54 74 81 88 118 129 160 187 217 247 260 270 339 362 374 390 415 441 523 588 592 596 602 637 661 736 748 772 810 853 855 868 887 906 934 956 964 971 973 998 1000 1005 1015 1018 1027 1119 1128 1135 1148 1151 1249 1271 1316 1337 1370 1396 1413 1433 1438 1464 1484 1488 1521 3071 3075 3086 3088 3091 3092 3099 3102 3110 3117 3125", "to_the_nearest_spectators_Å": ["Ti1–I(l) 2.95", "H23–I(l) 2.68", "H19–I(l) 2.92"], "structure_Å": "Ti1 0.00 0.00 3.12; C2 0.26 -2.19 4.05; H3 -0.54 -2.92 4.21; C4 0.87 -2.12 2.78; H5 0.57 -2.82 2.00; C6 1.98 -1.24 2.61; H7 2.50 -1.21 1.66; C8 2.37 -0.41 3.66; H9 3.22 0.26 3.50; C10 1.62 -0.32 4.85; H11 1.90 0.38 5.63; C12 0.58 -1.26 5.05; H13 0.02 -1.27 5.99; C14 -1.85 0.70 4.40; H15 -1.89 0.92 5.47; C16 -1.60 1.72 3.46; H17 -1.41 2.75 3.79; C18 -1.58 1.44 2.09; H19 -1.34 2.24 1.39; C20 -1.71 0.11 1.56; H21 -0.22 -0.24 1.29; C22 -2.00 -0.91 2.55; H23 -2.14 -1.95 2.22; C24 -2.12 -0.60 3.92; H25 -2.35 -1.40 4.62; Si(s) -2.30 -0.20 -0.28; I(l) 1.57 2.38 2.38; I(l) -2.21 -4.61 2.53; I(l) -1.34 5.16 1.60"}}, "notes": ["Ti(C6H6)2* is bound differently on the clean face (Ti to 1 Si), so the two faces' values are of unlike states.", "The two faces' tops are bound in unlike ways, so their difference includes a change of path.", "In RPBE the reactant lies above the free molecule at this structure, so barriers and rates from that state mean little there."], "doubts": ["The barrier to getting through the layer from the gas has no estimate here, and may be what limits this step."], "run_times": ["a search for a fragment's layers with the learned potential PET-MAD (116 atoms): 2,469 s on 16 vCPUs (AMD EPYC).", "anneals by molecular dynamics, and relaxations with a learned potential, and not DFT (106 atoms): 65 s on one shared H100.", "relaxations with a learned potential, and not DFT (106 atoms): 1 s on one shared H100.", "rev-vdW-DF2 relaxation of a slab in our DFT code, 5 runs (106 atoms): 126 to 226 s each on 16 vCPUs (AMD EPYC).", "rev-vdW-DF2 single point on a slab in our DFT code, with a search for lower electronic states, 4 runs (106 to 131 atoms): 34 to 493 s each on 16 vCPUs (AMD EPYC, Intel Xeon).", "a search for a fragment's poses with the learned potential PET-MAD (121 atoms): 1,454 s on 16 vCPUs (AMD EPYC).", "a search for a step's saddles with the learned potential PET-MAD, 2 runs (121 to 131 atoms): 2,337 to 2,365 s each on 16 vCPUs (AMD EPYC).", "a search for a fragment's poses among spectators with the learned potential PET-MAD (131 atoms): 825 s on 16 vCPUs (AMD EPYC).", "rev-vdW-DF2 search for a saddle and its ends in our DFT code, with the learned potential PET-MAD choosing the steps (131 atoms): 2,529 s on 16 vCPUs (Intel Xeon).", "r²SCAN+rVV10 single point on a slab in our DFT code, with a search for lower electronic states, 2 runs (106 to 131 atoms): 117 to 299 s each on 16 vCPUs (AMD EPYC).", "optB88-vdW single point on a slab in our DFT code, with a search for lower electronic states, 2 runs (106 to 131 atoms): 46 to 73 s each on 16 vCPUs (AMD EPYC).", "RPBE single point on a slab in our DFT code, with a search for lower electronic states, 2 runs (106 to 131 atoms): 28 to 41 s each on 16 vCPUs (AMD EPYC).", "rev-vdW-DF2 force constants of an adsorbate by finite differences in our DFT code, 5 runs (131 atoms): 757 to 2,536 s each on 16 vCPUs (AMD EPYC, Intel Xeon)."]}